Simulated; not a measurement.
{"formula": "Ca2Au7Sn2", "space_group": "C2/m", "property": "orbital make-up of the electronic states", "method": {"name": "r²SCAN, with Löwdin's projections of the states", "program": "our DFT code", "known_error": "In our tests on 61 crystals, our DFT code and VASP agreed within 0.05 eV on a centre and 1 point on a share nine times in ten, but another choice of orbitals often changes a share by 10 to 60% of itself, and typically moves a centre by 0.1 eV, or by 0.3 for an early metal's d and 0.7 for a metal's p."}, "notes": ["Our DFT code projects the states on free atoms' orbitals, made orthogonal by Löwdin's method, and our own script averages over energy, so counts and shares are approximate.", "A shell's centre is the mean energy of the middle 80% of its filled states, over all its element's atoms, and its marks are the means around their 10% and 90% points. Its count includes its share of the bonds, so a formally empty shell has one too.", "Energies are from the Fermi level, and states are counted down to −12 eV, or −17 for Sn 5s and Sn 5p. A shell may have gaps between its marks, so its centre is a mean and needn't be a level. Weight in a distant band can pull a mark far out, and the centre too.", "Densities of states are of both spins, and are converged to about 5%, except beside narrow peaks and in dips. Those at the Fermi level are averaged over about 0.1 eV, so beside a steep edge they take in its tail.", "The rest of the states lies in shells that aren't named, such as most elements' outer s, or in no orbital, as between the atoms. Most metals' empty p shells aren't projected on, so their neighbours' counts and shares take in part of that weight.", "The empty d shell of Ca is projected on for the shares, and not for the counts.", "The d shell of Ca is wide enough to take in part of the neighbours' states, so its weight at the Fermi level can be too high.", "These states are calculated without spin–orbit coupling, which would split Au 5d and Sn 5p."], "values": {"filled_shells": {"Au 5d": {"electrons_per_atom": 9.7, "centre_eV": -4.71, "lower_mark_eV": -6.2, "upper_mark_eV": -3.1}, "Sn 5s": {"electrons_per_atom": 1.7, "centre_eV": -7.25, "lower_mark_eV": -9.6, "upper_mark_eV": -1.9}, "Sn 5p": {"electrons_per_atom": 3.0, "centre_eV": -3.37, "lower_mark_eV": -6.7, "upper_mark_eV": -0.5}}, "states_at_the_fermi_level_per_eV_per_atom": 0.41, "mean_states_per_eV_per_atom_in_ranges_from_the_fermi_level": {"−1.5 to 0 eV": 0.32, "−0.3 to 0 eV": 0.37, "0 to 0.3 eV": 0.42, "0 to 1.5 eV": 0.36}, "shares_at_the_fermi_level_percent": {"Sn 5p": 28, "Ca 3d": 18, "Au 5d": 14, "Sn 5s": 3, "the rest": 38}, "states_at_the_fermi_level_per_eV_per_atom_of_its_element": {"Ca 3d": 0.4, "Au 5d": 0.088, "Sn 5s": 0.062, "Sn 5p": 0.63}}, "structure": {"cell": {"a": 10.31, "b": 9.492, "c": 5.467, "beta": 117.95}, "sites": [["Ca", "4g", 0, 0.2095, 0], ["Au", "2c", 0, 0, 0.5], ["Au", "4i", 0.2524, 0, 0.0276], ["Au", "8j", 0.1646, 0.2452, 0.6579], ["Sn", "4i", 0.3441, 0, 0.5973]], "relaxed_in": "r²SCAN", "starting_structure": "a calculated one from the Alexandria database"}, "ground_state": {"method": "r²SCAN", "program": "our DFT code", "energy_above_hull_meV_per_atom": 44, "magnetic_order": "none"}, "notes_on_the_results": {"notes": ["Within 1.5 eV of the Fermi level the density of states, per eV and atom and averaged over about 0.1 eV, is highest (0.42) at +0.20 eV. Within 1.5 eV of the Fermi level it is lowest (0.24) at +0.75 eV."]}, "run_times": {"this_property": ["Our DFT code, r²SCAN single point with density of states, 2 runs (11 atoms, 288 k-points, 1,400-point k-mesh for the density of states): 56 to 58 s each on 16 vCPUs (AMD EPYC).", "Of these, the runs added for the analysis of the shells (methods run: r²SCAN) used 15 vCPU-minutes.", "Of these, the runs added for the analysis of the Fermi level (methods run: r²SCAN) used 15 vCPU-minutes.", "A calculation may also rest on runs that weren't added for it."]}}